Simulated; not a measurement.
{"formula": "AcBiOS2", "space_group": "P4/nmm", "property": "Bader charges", "method": {"name": "r²SCAN, with Bader's analysis of the density", "program": "our DFT code", "known_error": "In our tests on over 100 crystals, our DFT code's and VASP's mean charges of an element differed by 0.01 e in the median, and by about 0.3 e at most, in perchlorates, where our DFT code's match a calculation with all the electrons."}, "notes": ["Sites are numbered by element in the order of the structure's list, and are given only where an element's atoms differ by 0.05 e or more.", "A Bader charge is not an oxidation state: in a salt it's usually smaller, and in an alloy it also counts how the atoms share the space.", "Our own script averages the atoms' charges, and gives any maximum of the density on a bond between two like atoms of a non-metal or metalloid to those atoms.", "The values leave out spin–orbit coupling.", "The remaining notes are on the crystal's structure and ground state.", "The ground state's two gaps alone don't show whether spin–orbit coupling has inverted the bands.", "Without spin–orbit coupling, the gap in r²SCAN of a compound of Pb, Bi or Po can be far wider than the real one, as it is in PbTe and Bi₂Te₃.", "With spin–orbit coupling a gap in r²SCAN is usually too narrow, unless the bands are inverted, so it needn't be nearer the real one than the gap without."], "values": {"mean_charges_e": {"Bi": 1.33, "Ac": 2.21, "O": -1.43, "S": -1.06}, "charges_of_unlike_sites_e": {"S1": -1.12, "S2": -1.0}, "mean_basin_volumes_Å3": {"Bi": 24.1, "Ac": 22.6, "O": 13.6, "S": 30.4}}, "structure": {"origin_choice": 2, "cell": {"a": 4.12, "c": 14.256}, "sites": [["Bi", "2c", 0.25, 0.25, 0.3721], ["Ac", "2c", 0.25, 0.25, 0.9064], ["O", "2a", 0.75, 0.25, 0], ["S", "2c", 0.25, 0.25, 0.1978], ["S", "2c", 0.25, 0.25, 0.6097]], "relaxed_in": "r²SCAN", "starting_structure": "a calculated one from the Alexandria database"}, "ground_state": {"method": "r²SCAN", "program": "our DFT code", "energy_above_hull_meV_per_atom": 0, "magnetic_order": "none"}, "run_times": {"this_property": ["Our DFT code, r²SCAN single point with Bader charges (10 atoms, 243 k-points): 30 s on 4 vCPUs (Intel Xeon)."]}}